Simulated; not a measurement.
{"formula": "La4Ir2Br", "space_group": "R-3m", "property": "plasma frequency and Fermi velocity", "method": {"name": "r²SCAN+rVV10", "program": "The DFT code and BoltzTraP2 26.3.1", "known_error": "In our tests on 28 metals, its plasma frequencies missed the measured ones by 13% in the median and were mostly too high, most of all in the magnets Fe and FeSn, at 1.7 and 2.6 times the measured."}, "notes": ["BoltzTraP2 interpolated the bands from 299 irreducible k-points. The sums over the Fermi surface are at 300 K, without spin–orbit coupling. The plasma frequency is Drude's, unscreened. All electrons are taken to have one mean free path λ, which isn't calculated. Correlations that make electrons heavier are left out."], "values": {"plasma_frequency_eV": 2.28, "rms_fermi_velocity_1e5_m_per_s": 3.24, "resistivity_times_mean_free_path_1e-16_ohm_m2": 32.6, "lowest_plasma_frequency_eV": 1.44, "highest_plasma_frequency_eV": 2.6, "resistivity_times_mean_free_path_along_best_axis_1e-16_ohm_m2": 26.0, "resistivity_times_mean_free_path_along_worst_axis_1e-16_ohm_m2": 66.8}, "structure": {"cell": {"a": 4.21, "c": 43.206}, "sites": [["La", "6c", 0, 0, 0.1239], ["La", "6c", 0, 0, 0.279], ["Ir", "6c", 0, 0, 0.4228], ["Br", "3a", 0, 0, 0]], "relaxed_in": "r²SCAN+rVV10", "starting_structure": "a calculated one from the Alexandria database"}, "ground_state": {"method": "r²SCAN+rVV10", "program": "dft", "energy_above_hull_meV_per_atom": 27, "magnetic_order": "none"}, "notes_on_the_results": {"notes": ["The plasma frequency is 2.60 eV in the ab plane and 1.44 along c, with a root mean square of 2.28. On their own k-mesh, these sums have 0.60 states per eV and atom at the Fermi level.", "The resistivity times λ is 26.0 × 10⁻¹⁶ Ω m² in the ab plane and 66.8 along c, with a harmonic mean of 32.6."]}, "run_times": {"this_property": ["r²SCAN+rVV10 single point with band energies (7 atoms, 256 k-points, bands at 49 k-points): 24 s on 4 vCPUs (Intel Xeon).", "r²SCAN+rVV10 single point with band energies, 4 runs (7 atoms, 256 k-points): from 11 s (bands at 111 k-points) to 42 s (bands at 320 k-points) on 16 vCPUs (Intel Xeon), summing to 1.7 min.", "BoltzTraP2, band interpolation and Boltzmann transport, 3 runs (7 atoms, 5 bands): from 2 s (111 irreducible k-points) to 3 s (299 irreducible k-points) on 4 vCPUs (Intel Xeon), summing to 8 s.", "Together these used 30 vCPU-minutes."]}}